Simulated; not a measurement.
{"material": "Sr₀.₅Ca₀.₅SnO₃/Sr₀.₅Pb₀.₅ZrO₃ on LaScO₃(001)", "family": "junctions of perovskite oxides", "design": {"substrate": "LaScO3", "face": "001", "first": "Sr0.5Ca0.5SnO3", "second": "Sr0.5Pb0.5ZrO3"}, "junction": "Sr₀.₅Ca₀.₅SnO₃/Sr₀.₅Pb₀.₅ZrO₃ on LaScO₃(001)", "structure": "perovskite", "substrate": "LaScO₃", "face": "(001)", "method": {"program": "dft", "version": "0.2.0 for most permittivities and relaxations of superlattices", "settings": "PAW at 520 eV. Each layer is relaxed in r²SCAN as a strained bulk crystal. Its band edges are those of a dielectric-dependent hybrid, which is PBE0 with its share of exact exchange set once to the inverse of the layer's electronic permittivity in r²SCAN. r²SCAN adds the shifts from a finer k-mesh and from spin–orbit coupling. The potentials at the atoms of an r²SCAN superlattice line up the two layers, whose middles are held while the interfaces relax, and the barriers are the mean of its two interfaces'."}, "check_against_measurements": {"summary": "The barrier for holes was compared with five measured junctions (Schafranek et al., 2011; Treske et al., 2015; Baniecki et al., 2017; Kim et al., 2019; Hoffmann et al., 2026), which are too few for a verdict. Two of the five are photoemission values that their authors think 0.3 and 0.4 eV too small, and two more junctions were left out since laboratories disagree. Its mean error was 0.58 eV in a value, more than the measured values' mean size of 0.34 eV, and 0.43 eV in a change between two junctions, which beats predicting no change (0.73 eV) only through one of the five. Two barriers calculated as 1.1 eV were measured as 0.16 and 0.30 eV, and one calculated as −0.54 eV as 0.15 eV. HSE06, which hadn't been chosen beforehand, did better on the same five, with 0.37 eV in a value and 0.16 eV in a change. The barrier for electrons did worse than predicting no change, with a mean error of 1.2 eV on six junctions, whose values were derived from valence offsets and gaps, or from tunnelling fits that their authors call underestimates (Kim et al., 2017 and 2019; Cho et al., 2021). Alloys and the gaps are unchecked.", "properties": {"barrier for holes": {"bar": "missed, with too few cases, an error in a change of 0.43 eV, against a bar of 0.35 and 0.73 for predicting no change, and an error in a value of 0.58 eV, against a bar of 0.17", "least_change_taken_as_resolved": "0.75 eV"}}, "failed": {"barrier for electrons": "an error in a change of 0.83 eV, against a bar of 0.13 and 0.27 for predicting no change"}}, "warnings": "An alloy is one small ordered cell, the interfaces are undoped, and the atoms don't vibrate. Whether a layer could be grown, or would relax its strain, separate or take another structure, is untested. Each bulk layer keeps a centre of inversion, so a ferroelectric is calculated unpolarised. The superlattice's free planes can polarise. In five junctions with a titanate, barring their moves in the plane changed the r²SCAN line-up by up to 0.05 eV. Relaxed in the DFT code's r²SCAN, eleven alloys' lattice constants lay from 0.1% below to 0.8% above the interpolated ones, so an alloy's strains can be out by that much. Two B cations in equal amounts are in rock-salt order, whose gap may be far from a random alloy's. The layers share an AO plane at one interface and a BO₂ plane at the other, and the barriers are the mean of the two. Those planes leave no charge even where the cations' valences differ, so any electron gas is left out.", "definitions": "The barrier for electrons is the second layer's conduction edge less the first's, and that for holes is the first's valence edge less the second's. Of the four methods, the last is the result, and the only one that the check against measurements speaks of. The substrate only sets the lattice in the plane. Strain is positive under tension, against a lattice that in an alloy is interpolated linearly between calculated ones.", "barriers_from_the_first_layer_into_the_second_eV": {"r²SCAN": {"electrons": 1.44, "holes": -0.932}, "HSE06": {"electrons": 1.627, "holes": -1.299}, "dielectric-dependent hybrid": {"electrons": 1.487, "holes": -1.568}, "that hybrid with spin–orbit coupling": {"electrons": 1.33, "holes": -1.576}}, "calculated_alignment": "staggered (type II)", "layers": [{"material": "Sr₀.₅Ca₀.₅SnO₃", "is_an_ordered_model_of_an_alloy": true, "strains_along_the_cell_vectors_in_the_plane_percent": [1.33, 1.33], "principal_strains_in_the_plane_percent": [1.33, 1.33], "strain_along_the_growth_percent": -0.82, "mean_bonds_A": {"Sn–O": 2.074}, "mean_B_O_B_angles_degrees": {"in the plane": 153.2, "across the plane": 150.1}, "electronic_permittivity_r2scan": 4.01, "share_of_exact_exchange": 0.25, "orbitals_of_the_edges_r2scan": {"valence": {"O 2p": 0.99, "Sr 4p": 0.006}, "conduction": {"O 2s": 0.232, "O 2p": 0.237, "Sn 5s": 0.407, "Sr 5s": 0.06, "Ca 4s": 0.057}}, "gap_eV": {"r²SCAN": 2.769, "HSE06": 3.685, "dielectric-dependent hybrid": 4.409, "that hybrid with spin–orbit coupling": 4.413}, "structure_before_relaxing_A": {"symbols": ["O", "O", "O", "O", "O", "O", "O", "O", "O", "O", "O", "O", "Sn", "Sn", "Sn", "Sn", "Sr", "Ca", "Sr", "Ca"], "cell": [[5.733, 0.0, 0.0], [0.0, 5.733, 0.0], [0.0, 0.0, 7.938032]], "positions": [[1.289925, 1.576575, -0.198466], [4.156425, 1.289925, 0.198466], [1.576575, 4.443075, -0.198466], [4.443075, 4.156425, 0.198466], [0.286628, 0.0, 1.984508], [2.579872, 2.8665, 1.984508], [1.289925, 1.576575, 4.167482], [4.156425, 1.289925, 3.77055], [1.576575, 4.443075, 4.167482], [4.443075, 4.156425, 3.77055], [-0.286628, 0.0, 5.953524], [3.153128, 2.8665, 5.953524], [0.0, 0.0, 0.0], [2.8665, 2.8665, 0.0], [0.0, 0.0, 3.969016], [2.8665, 2.8665, 3.969016], [2.8665, 0.0, 1.984508], [0.0, 2.8665, 1.984508], [2.8665, 0.0, 5.953524], [0.0, 2.8665, 5.953524]]}, "structure_after_relaxing_A": {"symbols": ["O", "O", "O", "O", "O", "O", "O", "O", "O", "O", "O", "O", "Sn", "Sn", "Sn", "Sn", "Sr", "Ca", "Sr", "Ca"], "cell": [[5.733, 0.0, 0.0], [0.0, 5.733, 0.0], [0.0, 0.0, 7.935706]], "positions": [[1.18455, 1.677635, 7.533378], [4.07912, 1.219147, 0.306382], [1.65388, 4.513853, 7.629324], [4.54845, 4.055365, 0.402328], [0.443258, 0.249136, 1.983927], [2.317764, 2.926739, 1.983927], [1.18455, 1.677635, 4.370181], [4.07912, 1.219147, 3.661471], [1.65388, 4.513853, 4.274235], [4.54845, 4.055365, 3.565525], [5.289742, -0.249136, 5.95178], [3.415236, 2.806261, 5.95178], [-0.0, 0.0, -0.0], [2.8665, 2.8665, -0.0], [-0.0, 0.0, 3.967853], [2.8665, 2.8665, 3.967853], [2.901127, -0.204167, 1.983927], [-0.053581, 2.630527, 1.983927], [2.831873, 0.204167, 5.95178], [0.053581, 3.102473, 5.95178]]}}, {"material": "Sr₀.₅Pb₀.₅ZrO₃", "is_an_ordered_model_of_an_alloy": true, "strains_along_the_cell_vectors_in_the_plane_percent": [-1.65, -1.65], "principal_strains_in_the_plane_percent": [-1.65, -1.65], "strain_along_the_growth_percent": 1.42, "mean_bonds_A": {"Zr–O": 2.094}, "mean_B_O_B_angles_degrees": {"in the plane": 154.2, "across the plane": 159.8}, "electronic_permittivity_r2scan": 5.04, "share_of_exact_exchange": 0.198, "orbitals_of_the_edges_r2scan": {"valence": {"O 2p": 0.753, "Pb 6s": 0.239}, "conduction": {"O 2s": 0.005, "O 2p": 0.015, "Zr 4d": 0.941, "Pb 6p": 0.038}}, "gap_eV": {"r²SCAN": 3.277, "HSE06": 4.013, "dielectric-dependent hybrid": 4.327, "that hybrid with spin–orbit coupling": 4.166}, "structure_before_relaxing_A": {"symbols": ["O", "O", "O", "O", "O", "O", "O", "O", "O", "O", "O", "O", "Zr", "Zr", "Zr", "Zr", "Sr", "Pb", "Sr", "Pb"], "cell": [[5.733, 0.0, 0.0], [0.0, 5.733, 0.0], [0.0, 0.0, 8.325543]], "positions": [[1.289925, 1.576575, -0.20815], [4.156425, 1.289925, 0.20815], [1.576575, 4.443075, -0.20815], [4.443075, 4.156425, 0.20815], [0.286634, 0.0, 2.081386], [2.579866, 2.8665, 2.081386], [1.289925, 1.576575, 4.370921], [4.156425, 1.289925, 3.954622], [1.576575, 4.443075, 4.370921], [4.443075, 4.156425, 3.954622], [-0.286634, 0.0, 6.244157], [3.153134, 2.8665, 6.244157], [0.0, 0.0, 0.0], [2.8665, 2.8665, 0.0], [0.0, 0.0, 4.162771], [2.8665, 2.8665, 4.162771], [2.8665, 0.0, 2.081386], [0.0, 2.8665, 2.081386], [2.8665, 0.0, 6.244157], [0.0, 2.8665, 6.244157]]}, "structure_after_relaxing_A": {"symbols": ["O", "O", "O", "O", "O", "O", "O", "O", "O", "O", "O", "O", "Zr", "Zr", "Zr", "Zr", "Sr", "Pb", "Sr", "Pb"], "cell": [[5.733, 0.0, 0.0], [0.0, 5.733, 0.0], [0.0, 0.0, 8.359822]], "positions": [[1.195877, 1.672248, 8.032032], [4.015127, 1.151502, 0.222963], [1.717873, 4.581498, 8.136858], [4.537123, 4.060752, 0.327789], [0.359919, 0.091208, 2.089955], [2.496096, 2.908743, 2.089955], [1.195877, 1.672248, 4.5077], [4.015127, 1.151502, 3.956947], [1.717873, 4.581498, 4.402874], [4.537123, 4.060752, 3.852122], [5.373081, -0.091208, 6.269866], [3.236904, 2.824257, 6.269866], [-0.0, -0.0, -0.0], [2.8665, 2.8665, -0.0], [-0.0, -0.0, 4.179911], [2.8665, 2.8665, 4.179911], [2.894385, -0.150186, 2.089955], [0.000993, 2.762067, 2.089955], [2.838615, 0.150186, 6.269866], [-0.000993, 2.970933, 6.269866]]}}], "superlattice": {"thicknesses_A": {"Sr₀.₅Ca₀.₅SnO₃": 21.8, "Sr₀.₅Pb₀.₅ZrO₃": 27.2}, "atoms_held": [1, 3, 6, 8, 11, 14, 17, 20, 23, 26, 29, 31, 34, 36, 39, 42, 45, 48, 51, 53, 56, 59, 63, 66, 70, 73, 76, 79, 82, 85, 89, 92, 95, 98, 102, 105, 108, 111, 115, 118], "structure_before_relaxing_A": {"symbols": ["O", "O", "O", "O", "O", "O", "O", "O", "O", "O", "O", "O", "O", "O", "O", "O", "O", "O", "O", "O", "O", "O", "O", "O", "O", "O", "O", "O", "O", "O", "O", "O", "O", "Sn", "Sn", "Sn", "Sn", "Sn", "Sn", "Sn", "Sn", "Sn", "Sn", "Sn", "Sr", "Sr", "Sr", "Ca", "Ca", "Ca", "Sr", "Sr", "Ca", "Ca", "Ca", "O", "O", "O", "O", "O", "O", "O", "O", "O", "O", "O", "O", "O", "O", "O", "O", "O", "O", "O", "O", "O", "O", "O", "O", "O", "O", "O", "O", "O", "O", "O", "O", "O", "O", "O", "O", "O", "O", "O", "Zr", "Zr", "Zr", "Zr", "Zr", "Zr", "Zr", "Zr", "Zr", "Zr", "Zr", "Zr", "Zr", "Sr", "Sr", "Sr", "Pb", "Pb", "Pb", "Sr", "Sr", "Sr", "Sr", "Pb", "Pb", "Pb"], "cell": [[5.733, 0.0, 0.0], [0.0, 5.733, 0.0], [0.0, 0.0, 48.992613]], "positions": [[1.18455, 1.677635, 48.590285], [1.18455, 1.677635, 7.533378], [1.18455, 1.677635, 15.469084], [4.07912, 1.219147, 8.242088], [4.07912, 1.219147, 16.177794], [1.65388, 4.513853, 48.686231], [1.65388, 4.513853, 7.629324], [1.65388, 4.513853, 15.56503], [4.54845, 4.055365, 8.338034], [4.54845, 4.055365, 16.27374], [0.443258, 0.249136, 1.983927], [0.443258, 0.249136, 9.919633], [0.443258, 0.249136, 17.855339], [2.317764, 2.926739, 1.983927], [2.317764, 2.926739, 9.919633], [2.317764, 2.926739, 17.855339], [1.18455, 1.677635, 4.370181], [1.18455, 1.677635, 12.305887], [1.18455, 1.677635, 20.241593], [4.07912, 1.219147, 3.661471], [4.07912, 1.219147, 11.597177], [4.07912, 1.219147, 19.532883], [1.65388, 4.513853, 4.274235], [1.65388, 4.513853, 12.209941], [1.65388, 4.513853, 20.145647], [4.54845, 4.055365, 3.565525], [4.54845, 4.055365, 11.501231], [4.54845, 4.055365, 19.436937], [5.289742, 5.483864, 5.95178], [5.289742, 5.483864, 13.887486], [3.415236, 2.806261, 5.95178], [3.415236, 2.806261, 13.887486], [3.415236, 2.806261, 21.823192], [-0.0, -0.0, -0.0], [-0.0, -0.0, 7.935706], [-0.0, -0.0, 15.871412], [2.8665, 2.8665, 7.935706], [2.8665, 2.8665, 15.871412], [-0.0, -0.0, 3.967853], [-0.0, -0.0, 11.903559], [-0.0, -0.0, 19.839265], [2.8665, 2.8665, 3.967853], [2.8665, 2.8665, 11.903559], [2.8665, 2.8665, 19.839265], [2.901127, 5.528833, 1.983927], [2.901127, 5.528833, 9.919633], [2.901127, 5.528833, 17.855339], [5.679419, 2.630527, 1.983927], [5.679419, 2.630527, 9.919633], [5.679419, 2.630527, 17.855339], [2.831873, 0.204167, 5.95178], [2.831873, 0.204167, 13.887486], [0.053581, 3.102473, 5.95178], [0.053581, 3.102473, 13.887486], [0.053581, 3.102473, 21.823192], [1.195877, 1.672248, 23.585357], [1.195877, 1.672248, 31.945179], [1.195877, 1.672248, 40.305001], [4.015127, 1.151502, 24.13611], [4.015127, 1.151502, 32.495932], [4.015127, 1.151502, 40.855754], [4.015127, 1.151502, 0.222963], [1.717873, 4.581498, 23.690183], [1.717873, 4.581498, 32.050005], [1.717873, 4.581498, 40.409827], [4.537123, 4.060752, 24.240936], [4.537123, 4.060752, 32.600758], [4.537123, 4.060752, 40.96058], [4.537123, 4.060752, 0.327789], [0.359919, 0.091208, 26.003102], [0.359919, 0.091208, 34.362924], [0.359919, 0.091208, 42.722746], [2.496096, 2.908743, 26.003102], [2.496096, 2.908743, 34.362924], [2.496096, 2.908743, 42.722746], [1.195877, 1.672248, 28.420847], [1.195877, 1.672248, 36.780669], [1.195877, 1.672248, 45.140491], [4.015127, 1.151502, 27.870094], [4.015127, 1.151502, 36.229916], [4.015127, 1.151502, 44.589738], [1.717873, 4.581498, 28.316021], [1.717873, 4.581498, 36.675843], [1.717873, 4.581498, 45.035665], [4.537123, 4.060752, 27.765269], [4.537123, 4.060752, 36.125091], [4.537123, 4.060752, 44.484913], [5.373081, 5.641792, 21.823191], [5.373081, 5.641792, 30.183013], [5.373081, 5.641792, 38.542835], [5.373081, 5.641792, 46.902657], [3.236904, 2.824257, 30.183013], [3.236904, 2.824257, 38.542835], [3.236904, 2.824257, 46.902657], [-0.0, -0.0, 23.913147], [-0.0, -0.0, 32.272969], [-0.0, -0.0, 40.632791], [2.8665, 2.8665, 23.913147], [2.8665, 2.8665, 32.272969], [2.8665, 2.8665, 40.632791], [2.8665, 2.8665, 0.0], [-0.0, -0.0, 28.093058], [-0.0, -0.0, 36.45288], [-0.0, -0.0, 44.812702], [2.8665, 2.8665, 28.093058], [2.8665, 2.8665, 36.45288], [2.8665, 2.8665, 44.812702], [2.894385, 5.582814, 26.003102], [2.894385, 5.582814, 34.362924], [2.894385, 5.582814, 42.722746], [0.000993, 2.762067, 26.003102], [0.000993, 2.762067, 34.362924], [0.000993, 2.762067, 42.722746], [2.838615, 0.150186, 21.823191], [2.838615, 0.150186, 30.183013], [2.838615, 0.150186, 38.542835], [2.838615, 0.150186, 46.902657], [5.732007, 2.970933, 30.183013], [5.732007, 2.970933, 38.542835], [5.732007, 2.970933, 46.902657]]}, "structure_after_relaxing_A": {"symbols": ["O", "O", "O", "O", "O", "O", "O", "O", "O", "O", "O", "O", "O", "O", "O", "O", "O", "O", "O", "O", "O", "O", "O", "O", "O", "O", "O", "O", "O", "O", "O", "O", "O", "Sn", "Sn", "Sn", "Sn", "Sn", "Sn", "Sn", "Sn", "Sn", "Sn", "Sn", "Sr", "Sr", "Sr", "Ca", "Ca", "Ca", "Sr", "Sr", "Ca", "Ca", "Ca", "O", "O", "O", "O", "O", "O", "O", "O", "O", "O", "O", "O", "O", "O", "O", "O", "O", "O", "O", "O", "O", "O", "O", "O", "O", "O", "O", "O", "O", "O", "O", "O", "O", "O", "O", "O", "O", "O", "O", "Zr", "Zr", "Zr", "Zr", "Zr", "Zr", "Zr", "Zr", "Zr", "Zr", "Zr", "Zr", "Zr", "Sr", "Sr", "Sr", "Pb", "Pb", "Pb", "Sr", "Sr", "Sr", "Sr", "Pb", "Pb", "Pb"], "cell": [[5.733, 0.0, 0.0], [0.0, 5.733, 0.0], [0.0, 0.0, 48.992613]], "positions": [[1.238321, 1.607253, 48.636376], [1.18455, 1.677635, 7.533378], [1.182749, 1.676512, 15.475341], [4.07912, 1.219147, 8.242088], [4.077367, 1.2139, 16.184875], [1.690008, 4.549522, 48.702883], [1.65388, 4.513853, 7.629324], [1.655204, 4.512072, 15.570022], [4.54845, 4.055365, 8.338034], [4.54984, 4.050851, 16.279149], [0.434992, 0.242965, 1.978272], [0.443258, 0.249136, 9.919633], [0.441908, 0.24246, 17.867822], [2.357607, 2.91066, 1.995055], [2.317764, 2.926739, 9.919633], [2.320445, 2.922027, 17.866673], [1.177879, 1.687671, 4.366216], [1.18455, 1.677635, 12.305887], [1.186918, 1.668704, 20.263828], [4.082868, 1.226293, 3.658647], [4.07912, 1.219147, 11.597177], [4.075707, 1.203989, 19.554328], [1.659152, 4.524907, 4.272346], [1.65388, 4.513853, 12.209941], [1.653378, 4.501291, 20.172465], [4.551402, 4.05823, 3.55921], [4.54845, 4.055365, 11.501231], [4.557498, 4.037482, 19.453038], [5.289593, 5.484122, 5.950412], [5.289742, 5.483864, 13.887486], [3.41697, 2.808316, 5.953576], [3.415236, 2.806261, 13.887486], [3.382587, 2.822823, 21.844799], [0.00939, -0.030018, -0.037838], [0.0, 0.0, 7.935706], [0.000257, -0.003291, 15.877758], [2.8665, 2.8665, 7.935706], [2.866813, 2.863375, 15.877248], [0.001838, 0.001287, 3.963238], [0.0, 0.0, 11.903559], [-0.000681, -0.00794, 19.857821], [2.867814, 2.875522, 3.974145], [2.8665, 2.8665, 11.903559], [2.868994, 2.854063, 19.855433], [2.905475, 5.558031, 1.96799], [2.901127, 5.528833, 9.919633], [2.902514, 5.521563, 17.869562], [5.705772, 2.622425, 2.013061], [5.679419, 2.630527, 9.919633], [5.681883, 2.624895, 17.861553], [2.832248, 0.208289, 5.950495], [2.831873, 0.204167, 13.887486], [0.054107, 3.104567, 5.955261], [0.053581, 3.102473, 13.887486], [0.029902, 3.109084, 21.802857], [1.135692, 1.736045, 23.459719], [1.195877, 1.672248, 31.945179], [1.195678, 1.669638, 40.304658], [3.974372, 1.137374, 24.143963], [4.015127, 1.151502, 32.495932], [4.015765, 1.15004, 40.853974], [4.121931, 1.212353, 0.227422], [1.678181, 4.568409, 23.653753], [1.717873, 4.581498, 32.050005], [1.717541, 4.580409, 40.411517], [4.535247, 4.06753, 24.211913], [4.537123, 4.060752, 32.600758], [4.536284, 4.059891, 40.961538], [4.569684, 4.05684, 0.365976], [0.371126, 0.0856, 25.981512], [0.359919, 0.091208, 34.362924], [0.357226, 0.094027, 42.728176], [2.494872, 2.918894, 25.982516], [2.496096, 2.908743, 34.362924], [2.492652, 2.898905, 42.71821], [1.204163, 1.670304, 28.423127], [1.195877, 1.672248, 36.780669], [1.198933, 1.661001, 45.142296], [4.016353, 1.158308, 27.86135], [4.015127, 1.151502, 36.229916], [4.016567, 1.147835, 44.588767], [1.711981, 4.581534, 28.304904], [1.717873, 4.581498, 36.675843], [1.712298, 4.572975, 45.027021], [4.531314, 4.074867, 27.741968], [4.537123, 4.060752, 36.125091], [4.526506, 4.065131, 44.472165], [5.327138, 5.500085, 21.848589], [5.374294, 5.636595, 30.17541], [5.373081, 5.641792, 38.542835], [5.358784, 5.637011, 46.91147], [3.238108, 2.834081, 30.176071], [3.236904, 2.824257, 38.542835], [3.233907, 2.822241, 46.889214], [-0.001553, 0.047976, 23.900888], [0.0, 0.0, 32.272969], [-0.00047, -0.002168, 40.634196], [2.859522, 2.873672, 23.883321], [2.8665, 2.8665, 32.272969], [2.866293, 2.864858, 40.632088], [2.879368, 2.859407, -0.027203], [0.003378, 0.014678, 28.08211], [0.0, 0.0, 36.45288], [-0.003032, -0.010651, 44.816597], [2.86328, 2.866577, 28.079244], [2.8665, 2.8665, 36.45288], [2.868615, 2.862787, 44.806038], [2.902705, 5.568822, 26.004469], [2.894385, 5.582814, 34.362924], [2.893912, 5.580578, 42.721462], [-0.015705, 2.827392, 25.96313], [0.000993, 2.762067, 34.362924], [0.001502, 2.752384, 42.723713], [2.835945, 0.17959, 21.863491], [2.837969, 0.148716, 30.176545], [2.838615, 0.150186, 38.542835], [2.827387, 0.149905, 46.876158], [5.730328, 2.981287, 30.177482], [5.732007, 2.970933, 38.542835], [5.753441, 2.934486, 46.930235]]}}, "run_times": ["r²SCAN relaxation of a strained layer in the DFT code, 4 runs (20 atoms): 49 to 83 s each on 16 vCPUs (AMD EPYC, Intel Xeon).", "r²SCAN bands and permittivity of a strained layer in the DFT code, 2 runs (20 atoms): 113 to 118 s each on 16 vCPUs (AMD EPYC).", "r²SCAN, HSE06, dielectric-dependent hybrid and spin–orbit levels of a strained layer in the DFT code, 2 runs (20 atoms): 135 to 180 s each on 16 vCPUs (AMD EPYC, Intel Xeon).", "r²SCAN relaxation of the superlattice (120 atoms): 188 s on 16 vCPUs (AMD EPYC)."]}